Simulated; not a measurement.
{"formula": "SiAs2", "space_group": "Pa-3", "property": "vacancy", "of": {"defect": "As vacancy", "charge": 0}, "method": {"name": "r²SCAN supercell, relaxed in a fixed cell", "program": "dft", "known_error": "In 25 pure metals the vacancy's energy was 0.3 eV from the measured one on average and up to 1.1 eV off; no alloy or metallic compound was checked, and of magnetic compounds only two oxides, whose O vacancies were 0.3 and 0.9 eV too high."}, "notes": ["It is in a supercell of 48 atoms that repeats every 10.5 Å.", "Its cell was run without spin, so no moment was looked for.", "The remaining notes are on the crystal's structure and ground state.", "A real form can lie above another if it is made at high pressure or temperature. DFT can also misrank two forms, as r²SCAN puts rutile above anatase, and hcp Co above bcc."], "caution": "Some of these results are doubtful; see the notes after them.", "values": {"formation_energy_with_its_atom_put_in_its_element_eV": 1.27, "the_same_with_no_atom_moved_eV": 2.03, "element_as": "black As (space group Cmce, not its usual form)", "change_of_net_moment_muB": null}, "structure": {"cell": {"a": 6.055}, "sites": [["Si", "4a", 0, 0, 0], ["As", "8c", 0.3853, 0.3853, 0.3853]], "relaxed_in": "r²SCAN", "starting_structure": "a calculated one from the Materials Project"}, "ground_state": {"method": "r²SCAN", "program": "dft", "energy_above_hull_meV_per_atom": 146, "magnetic_order": "none"}, "notes_on_the_results": {"notes": ["Relaxing moves the nearest atoms: 1 As by 0.33 Å inwards; 3 Si by 0.27 Å outwards.", "A learned potential (PET-OMat) gave DFT its first guess, and found no other low minimum by pushing the atoms around this vacancy. From the undistorted crystal, DFT reached the same energy.", "The crystal lies above a mixture that has elemental As, so As's chemical potential in it may be above the element's, which would raise the energy by as much.", "The remaining notes are on the crystal's structure and ground state.", "The crystal lies 146 meV per atom above another structure of this formula, one from the Materials Project in space group Pbam, whose strongest bonds, judged by their lengths, form layers."]}, "run_times": {"this_property": ["The learned potential PET-OMat, relaxations of a supercell with a vacancy (47 atoms, 1 defect position): 25 s on 16 vCPUs (AMD EPYC).", "r²SCAN relaxation in a fixed cell, 3 runs (3×3×3 k-mesh): from 39 s to 44 s (both of those: 47 atoms, 5 steps) on 16 vCPUs (Intel Xeon), summing to 2.0 min.", "r²SCAN single point, 2 runs (12 atoms): 3 s (108 k-points) and 13 s (864 k-points) on 4 vCPUs (AMD EPYC 9R45).", "r²SCAN single point, 2 runs (47 atoms): 29 s (3×3×3 k-mesh) and 92 s (6×6×6 k-mesh) on 16 vCPUs (Intel Xeon).", "Together these used 73 vCPU-minutes.", "Its runs, timed or not, include those on the perfect crystal, but not any shared ones behind its element's energy."]}}